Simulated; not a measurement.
{"formula": "K3PrTm2Se6", "space_group": "C2/m", "property": "orbital make-up of the electronic states", "method": {"name": "r²SCAN+rVV10, with Löwdin's projections of the states", "program": "our DFT code", "known_error": "In our tests on 61 crystals, our DFT code and VASP agreed within 0.05 eV on a centre and 1 point on a share nine times in ten, but another choice of orbitals often changes a share by 10 to 60% of itself, and typically moves a centre by 0.1 eV, or by 0.3 for an early metal's d and 0.7 for a metal's p."}, "notes": ["Our DFT code projects the states on free atoms' orbitals, made orthogonal by Löwdin's method, and our own script averages over energy, so counts and shares are approximate.", "A shell's centre is the mean energy of the middle 80% of its filled states, over all its element's atoms, and its marks are the means around their 10% and 90% points. Its count includes its share of the bonds, so a formally empty shell has one too.", "Energies are from the valence-band top, and states are counted down to −17 eV. A shell may have gaps between its marks, so its centre is a mean and needn't be a level. Weight in a distant band can pull a mark far out, and the centre too.", "The shares of the highest filled and the lowest empty state are means over any states that are degenerate with them. Those within 0.3 eV can differ, since a flatter band nearby can outweigh that state.", "The rest of the states lies in shells that aren't named, such as most elements' outer s, or in no orbital, as between the atoms. Most metals' empty p shells aren't projected on, so their neighbours' counts and shares take in part of that weight.", "The d shells of Pr and Tm are wide enough to take in part of the neighbours' states, so their weight in the filled states can be too high.", "These states are calculated without spin–orbit coupling, which would split Se 4p.", "The remaining notes are on the crystal's structure and ground state.", "Pr and Tm are calculated as trivalent, with their 4f electrons held in the core, so those moments and levels are left out. Their PAW files are pslibrary's, regenerated with an added f projector that was set by agreement with VASP.", "Tm's empty 4f level may really lie below the conduction band, and narrow the gap.", "The gap in r²SCAN+rVV10 is usually too narrow, unless a real 4f level lies inside it."], "structure": {"cell": {"a": 7.26, "b": 12.579, "c": 7.938, "beta": 107.8}, "sites": [["K", "2a", 0, 0, 0], ["K", "4g", 0, 0.3364, 0], ["Pr", "2d", 0, 0.5, 0.5], ["Tm", "4h", 0, 0.167, 0.5], ["Se", "4i", 0.2223, 0, 0.7076], ["Se", "8j", 0.2431, 0.3266, 0.7085]], "relaxed_in": "r²SCAN+rVV10", "starting_structure": "a calculated one from the Alexandria database"}, "values": {"filled_shells": {"K 3p": {"electrons_per_atom": 6.0, "centre_eV": -13.15, "lower_mark_eV": -13.3, "upper_mark_eV": -12.9}, "Pr 5d": {"electrons_per_atom": 1.8, "centre_eV": null, "lower_mark_eV": null, "upper_mark_eV": -1.2}, "Tm 5d": {"electrons_per_atom": 1.8, "centre_eV": null, "lower_mark_eV": null, "upper_mark_eV": -1.2}, "Se 4p": {"electrons_per_atom": 4.9, "centre_eV": -1.55, "lower_mark_eV": -2.7, "upper_mark_eV": -0.6}}, "shares_within_0.3_eV_of_the_valence_band_top_percent": {"Se 4p": 95, "Tm 5d": 2, "Pr 5d": 1, "the rest": 2}, "shares_within_0.3_eV_of_the_conduction_band_bottom_percent": {"Tm 5d": 40, "Pr 5d": 36, "Se 4p": 8, "the rest": 15}, "shares_of_the_highest_filled_state_percent": {"Se 4p": 99, "the rest": 1}, "shares_of_the_lowest_empty_state_percent": {"Tm 5d": 42, "Pr 5d": 35, "Se 4p": 7, "the rest": 16}}, "ground_state": {"method": "r²SCAN+rVV10", "program": "our DFT code", "energy_above_hull_meV_per_atom": 8, "magnetic_order_without_4f_moments": "none"}, "notes_on_the_results": {"notes": ["Part of Pr 5d lies far down, among the s bands, which pull its lower mark down to −10.0 eV, and can pull its centre too, which comes out at −2.56 eV, so neither is given as a value.", "Part of Tm 5d lies far down, among the s bands, which pull its lower mark down to −11.2 eV, and can pull its centre too, which comes out at −2.78 eV, so neither is given as a value.", "The highest energy at which K 3p holds most of the states is −13.01 eV, and the next band begins 0.75 eV above that."]}, "run_times": {"this_property": ["Our DFT code, r²SCAN+rVV10 single point with density of states (12 atoms, 4×4×4 k-mesh, 648-point k-mesh for the density of states): 57 s on 16 vCPUs (Intel Xeon)."]}}